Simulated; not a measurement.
{"step": "COOH* → CO2* + H*", "covered_by": "CO*, 6 in the cell, or 5.6 a nm²", "face": "Rh(211)", "about": "Part of a network of reactions for the thermal atomic layer deposition of Rh on itself. The slab was cut from the crystal at rev-vdW-DF2's lattice (a = 3.811 Å), and is 8.4 Å thick, with its lowest 50% of atoms held. It has (111) terraces three atoms wide, between (100) steps. In rev-vdW-DF2's tests of this slab with Cl, CO and an adatom, a finer k-mesh than the energies' moved an energy of adsorption by up to 0.02 eV (1.3%), a wider cell (where the site was the same) by 0.006 eV (0.4%), and more held layers by 0.03 eV (1.7%), where the percentages are of those energies' mean size. The clean slab has no moment in rev-vdW-DF2, but r²SCAN+rVV10 has a magnetic state that is 2 meV an atom lower, which isn't used.", "method": "Plane-wave PAW DFT in our DFT code. rev-vdW-DF2 made the structures and vibrations, from starts that learned potentials proposed, and r²SCAN+rVV10, optB88-vdW and RPBE are single points on those structures. optB88-vdW is close kin to rev-vdW-DF2, so their agreement shows little. RPBE has no dispersion, so it binds large fragments too weakly, to the slab and to each other. A star marks what is adsorbed. Energies are electronic, with no zero-point energy unless they say so. PET-MAD ran with D3 dispersion. The slab is Rh72, with its lowest 36 atoms held, in a cell of 1.07 nm² by 25 Å, with a dipole correction. Its k-mesh is 2×2 shifted for structures and 3×3 for energies, which are extrapolated from a Gaussian smearing of 0.2 eV. Each energy had a search for lower electronic states. rev-vdW-DF2's also tested for a magnet, and the other methods have spin only where it found one. In a bond or a structure the slab's atoms are marked (s) and the layer's (l), and z is from the slab's highest atom under the layer alone. Atoms count as bonded within 1.22 times the sum of their covalent radii plus 0.1 Å, and hollows of different stacking aren't told apart. Wavenumbers are with the slab held still, so by the reduced mass the stretch of a bond to one of its atoms is too low, by up to about half where that atom is much the lighter. The layer is held still too, so the stretch of a heavy atom's bond to one of its light atoms can be several times too low. The layer's copies are spectators, and whatever the equation names is added to them. Every structure has that same count, which stay whole on the slab but are arranged anew, and its energy is taken against the layer alone, as its own search arranged it, which needn't be the lowest way. What is added can squeeze the spectators into the rest of a small cell, which can cost more than on a wide face at this coverage. Only a metal atom that is added, bare or in a complex, may bond to spectators, and not if one of its ligands is their like. Any other bond to one counts as another species, and so as another step. Whether such a layer would form, or last at a process's temperature, isn't tested here. Each reactant and product is at its lowest found, in a cell of its own with the whole layer.", "the_layer_alone_in_rev-vdW-DF2": {"copies_by_their_bonds": {"C to 2 Rh": 6}}, "search": "The learned potential PET-MAD began 18 scans and 40 guesses with the bonds half made, tried tops in 80 further arrangements of the spectators, and refined the lowest. DFT tried 3 of its lowest paths, and a lower one may exist. Moves between sites, of the spectators too, are taken to be faster than the step.", "known_errors": ["Against 15 barriers of small molecules on Ru, Rh, Ir and NiAl, derived from measurements (three are those of functionals that match molecular beams, one of them RPBE), the mean absolute error was 0.41 eV (46% of the mean size) in rev-vdW-DF2, 0.50 (55%) in r²SCAN+rVV10, 0.35 (39%) in optB88-vdW and 0.16 (18%) in RPBE. On average rev-vdW-DF2 put the 7 from the gas 0.56 eV (77%) too low, the 5 splittings on the surface 0.29 eV (31%) too low and the 3 recombinations 0.28 eV (22%) too high. In rev-vdW-DF2, 29 differences between them of over 0.2 eV (0.87 on average) were 58% off, and 86% had the right sign. So rev-vdW-DF2 missed our pass mark (0.2 eV and 25%, with differences under 50% off and 85% right in sign). RPBE met it. Trends between faces are barely tested. No measured case had a halogen, a precursor or a large ligand, or was on Mo or a silicide.", "That check is of clean faces. Among spectators only two values were checked, water's binding among O on Ru and CO's barrier to burning among O on Rh (with 0.44 of a layer, against the measured 0.5), and the mean absolute error was 0.18 eV (20% of the mean size) in rev-vdW-DF2, 0.33 (37%) in r²SCAN+rVV10, 0.18 (21%) in optB88-vdW and 0.27 (30%) in RPBE. These are too few for a pass.", "A lower arrangement may exist. A fragment that is no step's reactant has seldom had such a start.", "Of 161 random states and tops on covered faces, a search twice as long from another seed found one lower by over 0.1 eV for 29 (18%), by 1.12 eV at most, and only a higher one for 25. It found one for 1 of the 2 that had none.", "In 14 random cases with no spin in the narrower cells, VASP's r²SCAN+rVV10 gave the saddles' heights over their two ends within 0.008 eV of this program's on average (1.0% of their mean size), and 0.04 eV at worst."], "outcome": "The top is a saddle that was converged on DFT's forces, with a negative curvature along its mode. DFT relaxations from its two sides gave the structures before and after it. Those could stop at 0.05 eV/Å, so either may be a shelf and no true minimum.", "top_above_the_reactants_eV": {"covered": {"rev-vdW-DF2": 0.97, "r²SCAN+rVV10": 0.97, "optB88-vdW": 1.03, "RPBE": 1.14, "range": "0.17 eV, 17% of their mean size (0.06 eV without RPBE)"}, "clean": {"rev-vdW-DF2": 0.86, "r²SCAN+rVV10": 0.88, "optB88-vdW": 0.9, "RPBE": 1.06}}, "top_above_the_products_eV": {"covered": {"rev-vdW-DF2": 0.88, "r²SCAN+rVV10": 0.81, "optB88-vdW": 0.98, "RPBE": 1.43, "range": "0.62 eV, 60% of their mean size (0.17 eV without RPBE)"}, "clean": {"rev-vdW-DF2": 1.09, "r²SCAN+rVV10": 1.33, "optB88-vdW": 1.05, "RPBE": 0.79}}, "reaction_energy_eV": {"covered": {"rev-vdW-DF2": 0.09, "r²SCAN+rVV10": 0.16, "optB88-vdW": 0.06, "RPBE": -0.29, "range": "0.45 eV, 300% of their mean size (0.10 eV without RPBE)", "signs": "differ, but only by RPBE's"}, "clean": {"rev-vdW-DF2": -0.23, "r²SCAN+rVV10": -0.45, "optB88-vdW": -0.16, "RPBE": 0.27}}, "rise_of_the_top_from_the_clean_face_eV": {"rev-vdW-DF2": 0.27, "r²SCAN+rVV10": 0.21, "optB88-vdW": 0.26, "RPBE": 0.65, "range": "0.44 eV, 127% of their mean size (0.06 eV without RPBE)", "signs": "agree"}, "rates": {"about": "By transition-state theory, at kT/h over the highest in free energy of the top and the two sides, with no tunnelling, diffusion or count of equivalent paths. Where two fragments meet, a constant is per site, and is to be multiplied by both coverages. The adsorbate's atoms vibrate harmonically on a rigid slab, with imaginary modes and those under 50 cm⁻¹ raised to that, which understates the entropy of what is loosely bound. They leave out the layer's own vibrations and the entropy of its arrangements.", "°C": [200, 300, 400], "forward": {"rev-vdW-DF2_zero_point_change_to_the_top_eV": -0.22, "rev-vdW-DF2_prefactor_over_the_top_at_300_°C_per_s": "5.8e+12", "log10_rate_constant_per_s": {"rev-vdW-DF2": [4.7, 6.2, 7.2], "r²SCAN+rVV10": [4.7, 6.2, 7.2], "optB88-vdW": [4.0, 5.6, 6.7], "RPBE": [2.8, 4.6, 5.9], "range": [1.9, 1.6, 1.3], "range_without_RPBE": [0.7, 0.6, 0.5]}}, "backward": {"rev-vdW-DF2_zero_point_change_to_the_top_eV": -0.09, "rev-vdW-DF2_prefactor_over_the_top_at_300_°C_per_s": "3.0e+10", "log10_rate_constant_per_s": {"rev-vdW-DF2": [2.0, 3.5, 4.5], "r²SCAN+rVV10": [2.8, 4.1, 5.1], "optB88-vdW": [1.0, 2.6, 3.8], "RPBE": [-3.9, -1.4, 0.4], "range": [6.7, 5.5, 4.7], "range_without_RPBE": [1.8, 1.5, 1.3]}}}, "in_rev-vdW-DF2": {"apart": {"COOH*": "O to 1 Rh; C to 1 Rh", "H*": "H to 2 Rh", "CO2*": "no bond to the slab"}, "along_the_path": {"before": {"eV_against_the_top_on_the_structures_mesh": -0.47, "parting_O3–H4_Å": 1.0, "bonded": "O to 1 Rh; C to 1 Rh"}, "top": {"eV_against_the_top_on_the_structures_mesh": 0.0, "parting_O3–H4_Å": 1.38, "bonded": "O to 1 Rh; C to 1 Rh; H to 1 Rh"}, "after": {"eV_against_the_top_on_the_structures_mesh": -0.73, "parting_O3–H4_Å": 3.0, "bonded": "O to 1 Rh (×2); C to 1 Rh; H to 3 Rh"}}, "at_the_top": {"bonds_to_the_slab_Å": {"O1–Rh(s)": [2.11], "C2–Rh(s)": [2.03], "H4–Rh(s)": [1.77]}, "own_bonds_Å": {"O1–C2": 1.27, "C2–O3": 1.29}, "bader_charge_e": -0.42, "bader_charges_e": {"O1": -1.03, "C2": 1.37, "O3": -1.0, "H4": 0.23}, "work_function_eV": {"the_layer_alone": 6.62, "with_it": 6.63}, "wavenumbers_cm-1": "990i 124 149 234 286 349 467 667 758 888 1192 1423", "to_the_nearest_spectators_Å": ["H4–C(l) 2.44", "O1–C(l) 3.23", "O1–C(l) 3.32"], "structure_Å": "O1 0.00 0.00 1.02; C2 0.02 -1.20 0.62; O3 0.03 -2.18 1.47; H4 0.38 -3.35 0.83; Rh(s) 0.24 1.06 -0.79; Rh(s) -0.09 -1.48 -1.38; Rh(s) 0.61 -4.86 -0.06; C(l) 2.15 -4.97 1.23; C(l) -2.22 2.35 1.10; C(l) 1.66 2.83 1.51"}}, "notes": ["CO2* is bound differently on the clean face (O to 1 Rh; C to 3 Rh; O to 2 Rh), so the two faces' values are of unlike states."], "run_times": ["a search for a fragment's layers with the learned potential PET-MAD (116 atoms): 4,606 s on 16 vCPUs (AMD EPYC).", "anneals by molecular dynamics, and relaxations with a learned potential, and not DFT (84 atoms): 106 s on one shared H100.", "relaxations with a learned potential, and not DFT (84 atoms): 2 s on one shared H100.", "rev-vdW-DF2 relaxation of a slab in our DFT code, 4 runs (84 atoms): 185 to 359 s each on 16 vCPUs (AMD EPYC).", "rev-vdW-DF2 single point on a slab in our DFT code, with a search for lower electronic states, 3 runs (84 to 88 atoms): 34 to 410 s each on 16 vCPUs (AMD EPYC).", "a search for a fragment's poses with the learned potential PET-MAD (76 atoms): 368 s on 16 vCPUs (AMD EPYC).", "a search for a step's saddles with the learned potential PET-MAD, 2 runs (76 to 88 atoms): 342 to 844 s each on 16 vCPUs (AMD EPYC).", "a search for a fragment's poses among spectators with the learned potential PET-MAD (88 atoms): 344 s on 16 vCPUs (AMD EPYC).", "rev-vdW-DF2 search for a saddle and its ends in our DFT code, with the learned potential PET-MAD choosing the steps (88 atoms): 1,237 s on 16 vCPUs (AMD EPYC).", "r²SCAN+rVV10 single point on a slab in our DFT code, with a search for lower electronic states, 2 runs (84 to 88 atoms): 169 to 304 s each on 16 vCPUs (AMD EPYC).", "optB88-vdW single point on a slab in our DFT code, with a search for lower electronic states, 2 runs (84 to 88 atoms): 94 to 206 s each on 16 vCPUs (AMD EPYC, Intel Xeon).", "RPBE single point on a slab in our DFT code, with a search for lower electronic states, 2 runs (84 to 88 atoms): 53 to 69 s each on 16 vCPUs (AMD EPYC, Intel Xeon).", "rev-vdW-DF2 force constants of an adsorbate by finite differences in our DFT code (88 atoms): 502 s on 16 vCPUs (AMD EPYC)."]}